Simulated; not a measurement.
{"formula": "C12H11Br2HgN3O2", "space_group": "P-1", "property": "orbital make-up of the electronic states", "method": {"name": "r²SCAN+rVV10, with Löwdin's projections of the states", "program": "our DFT code", "known_error": "In our tests on 61 crystals, our DFT code and VASP agreed within 0.05 eV on a centre and 1 point on a share nine times in ten, but another choice of orbitals often changes a share by 10 to 60% of itself, and typically moves a centre by 0.1 eV, or by 0.3 for an early metal's d and 0.7 for a metal's p."}, "notes": ["Our DFT code projects the states on free atoms' orbitals, made orthogonal by Löwdin's method, and our own script averages over energy, so counts and shares are approximate.", "A shell's centre is the mean energy of the middle 80% of its filled states, over all its element's atoms, and its marks are the means around their 10% and 90% points. Its count includes its share of the bonds, so a formally empty shell has one too.", "What a shell has below the lowest energy that is counted, as in the 2s bands of N, O and F, is left out, so its count can be short.", "Energies are from the valence-band top, and states are counted down to −12 eV, or −17 for Hg 5d. A shell may have gaps between its marks, so its centre is a mean and needn't be a level. Weight in a distant band can pull a mark far out, and the centre too.", "The shares of the highest filled and the lowest empty state are means over any states that are degenerate with them. Those within 0.3 eV can differ, since a flatter band nearby can outweigh that state.", "The rest of the states lies in shells that aren't named, such as most elements' outer s, or in no orbital, as between the atoms. Most metals' empty p shells aren't projected on, so their neighbours' counts and shares take in part of that weight.", "These states are calculated without spin–orbit coupling, which would split Br 4p and Hg 5d."], "caution": "The crystal's structure or ground state is in some doubt; see the notes after the results.", "structure": {"cell": {"a": 7.807, "b": 8.124, "c": 12.976, "alpha": 97.08, "beta": 96.88, "gamma": 117.06}, "sites": [["Hg", "2i", 0.2426, 0.4981, 0.4841], ["C", "2i", 0.0069, 0.0791, 0.3275], ["C", "2i", 0.0257, 0.0682, 0.7528], ["C", "2i", 0.1118, 0.4971, 0.8769], ["C", "2i", 0.1724, 0.1419, 0.1582], ["C", "2i", 0.2016, 0.2909, 0.2362], ["C", "2i", 0.2781, 0.8224, 0.8675], ["C", "2i", 0.2744, 0.1841, 0.0665], ["C", "2i", 0.3342, 0.0094, 0.9168], ["C", "2i", 0.3457, 0.788, 0.7773], ["C", "2i", 0.4609, 0.16, 0.8758], ["C", "2i", 0.4707, 0.9395, 0.7362], ["C", "2i", 0.4711, 0.8767, 0.2143], ["O", "2i", 0.1568, 0.6875, 0.9151], ["O", "2i", 0.3636, 0.3459, 0.0526], ["N", "2i", 0.0604, 0.9625, 0.1642], ["N", "2i", 0.1218, 0.2578, 0.3216], ["N", "2i", 0.2564, 0.0269, 0.006], ["H", "2i", 0.0176, 0.4136, 0.9264], ["H", "2i", 0.0592, 0.9468, 0.6034], ["H", "2i", 0.0333, 0.449, 0.7943], ["H", "2i", 0.1214, 0.2127, 0.7479], ["H", "2i", 0.1766, 0.9052, 0.0304], ["H", "2i", 0.2462, 0.4843, 0.8853], ["H", "2i", 0.294, 0.4355, 0.2301], ["H", "2i", 0.3034, 0.6446, 0.7398], ["H", "2i", 0.3709, 0.7603, 0.2459], ["H", "2i", 0.4766, 0.0866, 0.3345], ["H", "2i", 0.5046, 0.3031, 0.9142], ["Br", "2i", 0.1595, 0.7485, 0.4434], ["Br", "2i", 0.3706, 0.3274, 0.5936]], "relaxed_in": "r²SCAN+rVV10", "starting_structure": "a measured one from the Crystallography Open Database"}, "values": {"filled_shells": {"Hg 5d": {"electrons_per_atom": 9.9, "centre_eV": -6.62, "lower_mark_eV": -7.2, "upper_mark_eV": -5.1}, "C 2p": {"electrons_per_atom": 2.6, "centre_eV": -5.39, "lower_mark_eV": -9.3, "upper_mark_eV": -1.4}, "O 2p": {"electrons_per_atom": 4.4, "centre_eV": -4.0, "lower_mark_eV": -7.7, "upper_mark_eV": -0.8}, "N 2p": {"electrons_per_atom": 3.4, "centre_eV": -5.26, "lower_mark_eV": -9.7, "upper_mark_eV": -1.6}, "H 1s": {"electrons_per_atom": 0.6, "centre_eV": -6.08, "lower_mark_eV": -9.4, "upper_mark_eV": -3.2}, "Br 4p": {"electrons_per_atom": 5.5, "centre_eV": -2.4, "lower_mark_eV": -4.8, "upper_mark_eV": -1.5}}, "shares_within_0.3_eV_of_the_valence_band_top_percent": {"C 2p": 61, "O 2p": 22, "N 2p": 13, "H 1s": 2, "Br 4p": 1, "the rest": 2}, "shares_within_0.3_eV_of_the_conduction_band_bottom_percent": {"N 2p": 42, "C 2p": 37, "Br 4p": 5, "O 2p": 5, "the rest": 11}, "shares_of_the_highest_filled_state_percent": {"C 2p": 63, "O 2p": 22, "N 2p": 10, "H 1s": 2, "Br 4p": 1, "the rest": 2}, "shares_of_the_lowest_empty_state_percent": {"N 2p": 36, "C 2p": 31, "Br 4p": 9, "O 2p": 5, "the rest": 19}}, "ground_state": {"method": "r²SCAN+rVV10", "program": "our DFT code", "energy_above_hull_meV_per_atom": 263, "magnetic_order": "none"}, "notes_on_the_results": {"notes": ["The remaining notes are on the crystal's structure and ground state.", "Its volume ends 7% smaller than in the measured structure from which it began. The calculation leaves out thermal and zero-point expansion.", "In our tests on crystals of molecules, so narrow a gap in r²SCAN+rVV10 was typically 25 to 40% narrower than HSE06's, which may itself be too narrow."]}, "run_times": {"this_property": ["Our DFT code, r²SCAN+rVV10 single point with density of states (62 atoms, 48 k-points, 320-point k-mesh for the density of states): 9.6 min on 16 vCPUs (Intel Xeon)."]}}